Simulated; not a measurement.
{"formula": "Li2NdTmSe4", "space_group": "P2/m", "property": "band gap", "method": {"name": "HSE06, without phonons or spin–orbit coupling", "program": "our DFT code", "known_error": "In our tests on six semiconductors with 4f electrons in the core, HSE06's gap was narrower than the measured one, mostly an edge of absorption, by 0.35 eV on average and by up to 0.6."}, "notes": ["Real 4f levels can lie within the gap, and absorb light below it.", "Coordinates of k are in the reciprocal axes of the conventional cell.", "The remaining notes are on the crystal's structure and ground state.", "Nd and Tm are calculated as trivalent, with their 4f electrons held in the core, so those moments and levels are left out. Their PAW files are pslibrary's, regenerated with an added f projector that was set by agreement with VASP.", "Tm's empty 4f level may really lie below the conduction band, and narrow the gap."], "structure": {"cell": {"a": 6.923, "b": 4.1, "c": 7.112, "beta": 110.01}, "sites": [["Li", "1a", 0, 0, 0], ["Li", "1f", 0, 0.5, 0.5], ["Nd", "1e", 0.5, 0.5, 0], ["Tm", "1g", 0.5, 0, 0.5], ["Se", "2m", 0.2443, 0, 0.737], ["Se", "2n", 0.2497, 0.5, 0.2603]], "relaxed_in": "r²SCAN", "starting_structure": "a calculated one from the Alexandria database"}, "values": {"band_gap_eV": 2.24, "gap_type": "direct", "valence_top_at": "Γ", "conduction_bottom_at": "Γ", "least_direct_gap_eV": 2.24}, "ground_state": {"method": "r²SCAN", "program": "our DFT code", "energy_above_hull_meV_per_atom": 9, "band_gap_eV": 1.85, "magnetic_order_without_4f_moments": "none"}, "notes_on_the_results": {"notes": ["The conduction bands are as low at the zone-boundary point k = (0.5, 0.5, −0.5), to within 0.01 eV."]}, "run_times": {"this_property": ["Our DFT code, HSE06 single point with band energies (8 atoms, 54 k-points, bands at 6 k-points): 92 s on 16 vCPUs (Intel Xeon)."]}}